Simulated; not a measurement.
{"formula": "Ca5Al", "space_group": "C2/m", "property": "magnetic moments under pressure", "method": {"name": "r²SCAN, from cells of slightly less and more volume with the shape and atoms relaxed, at 0 K", "program": "dft", "known_error": "In our tests of r²SCAN on three strongly magnetic metals, the net moment's fall with pressure was within 12% of the measured one in two of them, but three times too small in YFe₂, and in 29 crystals whose d ln m/d ln V was 1 or more, another meta-GGA found no magnetic order in half, and typically differed by a factor of two in the rest."}, "caution": "The crystal's structure or ground state is in some doubt; see the notes after the results.", "structure": {"cell": {"a": 13.319, "b": 3.896, "c": 9.278, "beta": 112.49}, "sites": [["Ca", "2a", 0, 0, 0], ["Ca", "4i", 0.333, 0, 0.2143], ["Ca", "4i", 0.3661, 0, 0.6318], ["Al", "2c", 0, 0, 0.5]], "relaxed_in": "r²SCAN", "starting_structure": "a calculated one from the Alexandria database"}, "values": {"log_moment_slope_with_log_volume": -2.38, "hydrostatic_bulk_modulus_GPa": 19.9}, "ground_state": {"method": "r²SCAN", "program": "dft", "energy_above_hull_meV_per_atom": 64, "magnetic_order": "ferromagnetic", "kind_of_order_is_decided_in_this_method": false}, "notes_on_the_results": {"notes": ["With 2% less and more volume (steps of 0.02 in ln V), and the shape and atoms relaxed, in the same magnetic order, the pressure changes by +0.41 and −0.39 GPa, which is a bulk modulus of 19.9 GPa. Each 1% of volume changes a by 0.31%, b by 0.17% and c by 0.56%, and the angles too.", "The integral of the spin density's size, which is 0.26 μB per atom, changes by +4.66% when squeezed and by −4.85% when stretched, so d ln m/d ln V is −2.38. The net moment changes by +0.062 and −0.065 μB per formula unit.", "The remaining notes are on the crystal's structure and ground state.", "Another structure of this formula, one from OQMD in space group Pnma, lies 21 meV per atom below the crystal.", "The magnetic order is undecided, since a rougher run with opposed spins, which are slight within the atomic spheres, ended near or below parallel spins and wasn't followed up. DFT often gives a metal weak moments that the real one lacks, so this one's may not be real."]}, "run_times": {"this_property": ["r²SCAN relaxation in a fixed cell, 10 runs (6 atoms, 441 k-points, spin-polarised): from 24 s (3 steps) to 2.9 min (4 steps) on 16 vCPUs, summing to 13 min."]}}